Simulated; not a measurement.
{"formula": "ThGeO4", "space_group": "I4_1/amd", "property": "spin–orbit splittings at the band edges", "method": {"name": "r²SCAN with spin–orbit coupling", "program": "dft", "known_error": "In our tests on 11 semiconductors with no atom heavier than tellurium, r²SCAN's split-off energies were typically 5% under the measured ones (in Carrier and Wei, arXiv:cond-mat/0403409), while its gaps are usually too narrow, and its spin splittings have had only one test against measurement (Sakano et al., arXiv:1205.3005)."}, "notes": ["The bands, and so the gap, were made self-consistent with spin–orbit coupling, with no atom moved.", "The crystal has an inversion, which with time reversal keeps every level twofold, so no band's spins are split.", "Coordinates of k are in the reciprocal axes of the conventional cell.", "The remaining notes are on the crystal's structure and ground state.", "The gap in r²SCAN is typically 20 to 30% too narrow, by our tests."], "structure": {"origin_choice": 2, "cell": {"a": 7.258, "c": 6.556}, "sites": [["Th", "4a", 0, 0.75, 0.125], ["Ge", "4b", 0, 0.25, 0.375], ["O", "16h", 0, 0.0682, 0.1981]], "relaxed_in": "r²SCAN", "starting_structure": "a measured one from the Crystallography Open Database"}, "values": {"r²SCAN_gap_without_the_coupling_eV": 4.71, "r²SCAN_gap_with_the_coupling_eV": 4.64, "valence_top_at": "zone-boundary point k = (1, 0, 0)", "conduction_bottom_at": "Γ", "valence_spin_splitting_meV": 0, "valence_spin_splitting_coefficient_α_eV_Å": 0, "conduction_spin_splitting_meV": 0, "conduction_spin_splitting_coefficient_α_eV_Å": 0}, "ground_state": {"method": "r²SCAN", "program": "dft", "energy_above_hull_meV_per_atom": 0, "magnetic_order": "none"}, "notes_on_the_results": {"notes": ["Without the coupling, neither edge is a threefold level that lies clear of the other bands, so no split-off energy is given."]}, "run_times": {"this_property": ["r²SCAN+SOC single point with band energies (12 atoms, 4×4×4 k-mesh, with a search for the band edges over many further k-points): 8 s on 16 vCPUs (AMD EPYC)."]}}